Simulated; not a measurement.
{"formula": "SrAu6Bi2", "space_group": "Immm", "property": "relaxed structure and formation energy", "method": {"name": "r²SCAN", "program": "dft", "known_error": "On compounds other than oxides and halides in our tests, it missed measured formation enthalpies by 0.06 eV per atom and volumes by 1.6% on average. Its competing phases and elements may have used any of our builds. Put on one zero, their energies agreed within 0.13 meV per atom in nine of ten, but about one magnetic run in fifty ended in another state."}, "notes": ["A learned potential took the relaxation's first steps, and DFT finished it. No distortion of lower symmetry was looked for, except any that an order of spins or orbitals brings, so the crystal may be unstable against one.", "The hull is built from a list of measured and predicted phases of these elements, in the same method. Most of those were relaxed by a learned potential and then loosely by DFT, which in a few left the potential's cell as it was.", "In our tests the cohesive energies of 22 transition metals missed by 0.4 eV per atom on average, and a compound carries its elements' errors in proportion.", "The states at the Fermi level are averaged over about 0.1 eV.", "A label such as Au1 counts that element's sites, in the structure's order.", "The formation energy is relative to fcc Sr (ferromagnetic in r²SCAN, unlike the real metal; the moments lower that metal by about 8 meV per Sr atom), fcc Au and rhombohedral Bi.", "Our list of phases has no other structure of this formula, so none was compared."], "values": {"formation_energy_eV_per_atom": -0.219, "energy_above_hull_meV_per_atom": 105, "cohesive_energy_eV_per_atom": 3.21, "band_gap_eV": 0.0, "states_at_fermi_level_per_eV_per_atom": 0.37, "unenhanced_sommerfeld_coefficient_mJ_per_K2_per_mol_of_atoms": 0.87, "density_g_per_cm3": 12.91, "volume_Å3_per_atom": 24.11, "magnetic_order": "none", "formation_energy_with_spin_orbit_eV_per_atom": -0.179, "band_gap_with_spin_orbit_eV": 0.0, "states_at_fermi_level_with_spin_orbit_per_eV_per_atom": 0.38, "dimensions_of_bonding": 3, "is_polar": false, "nearest_neighbours_Å": {"Au–Au": 2.69, "Au–Bi": 2.87, "Sr–Au": 3.12}, "neighbours": {"Sr": "12 Au (4 at 3.12 and 8 at 3.54 Å)", "Au1": "3 Au (2 at 2.69 and 1 at 2.84 Å), 2 Sr at 3.12 Å and 4 Bi at 3.19 Å", "Au2": "4 Au (1 at 2.69, 1 at 2.83 and 2 at 2.99 Å), 3 Bi (1 at 2.87 and 2 at 3.17 Å) and 2 Sr at 3.54 Å", "Bi": "10 Au (2 at 2.87, 4 at 3.17 and 4 at 3.19 Å)"}, "shortest_distances_of_other_pairs_Å": {"Bi–Bi": 3.99}, "lowest_mixture_of_other_formulas": [{"formula": "SrAu5", "space_group": "P6/mmm", "share_of_atoms": 0.667, "formation_energy_eV_per_atom": -0.482, "structure_is_from": "the Materials Project"}, {"formula": "AuBi", "space_group": "P6_3/mmc", "share_of_atoms": 0.222, "formation_energy_eV_per_atom": -0.012, "structure_is_from": "Alexandria"}, {"formula": "Bi", "share_of_atoms": 0.111}], "energy_above_that_mixture_meV_per_atom": 105}, "structure": {"cell": {"a": 4.098, "b": 7.552, "c": 14.02}, "sites": [["Sr", "2a", 0, 0, 0], ["Au", "4h", 0, 0.1882, 0.5], ["Au", "8l", 0, 0.3126, 0.3202], ["Bi", "4j", 0.5, 0, 0.3578]], "relaxed_in": "r²SCAN", "before_relaxation": {"source": "a calculated one from the Alexandria database", "space_group": "Immm", "cell": {"a": 4.03, "b": 7.769, "c": 14.162}, "sites": [["Sr", "2a", 0, 0, 0], ["Au", "4h", 0, 0.1861, 0.5], ["Au", "8l", 0, 0.3161, 0.3206], ["Bi", "4j", 0.5, 0, 0.3589]]}}, "notes_on_the_results": {"notes": ["The values with spin–orbit coupling rest on a further run, with no atom moved. All the others leave it out. In our tests on four compounds of Pb, formation energies lay 0.12 eV per atom below measured enthalpies on average without the coupling, and 0.03 below with it. The coupling's change in the states at the Fermi level is only rough, above all near a band's edge, since its tetrahedra aren't corrected for the bands' curvature.", "No lower state came from starting with parallel or opposed spins."]}, "run_times": {"relaxation_and_ground_state": ["The learned potential PET-MAD, first guess at the structure, which DFT may not use (9 atoms): 11 s on 4 vCPUs (AMD EPYC).", "r²SCAN single point, 8 runs (9 atoms): from 14 s (160 k-points, light settings) to 35 s (160 k-points, spin-polarised, light settings) on 4 vCPUs (Intel Xeon), summing to 3.1 min.", "r²SCAN single point, 4 runs (18 atoms, spin-polarised, light settings): from 14 s (80 k-points) to 38 s (120 k-points) on 16 vCPUs (Intel Xeon), summing to 1.7 min.", "r²SCAN relaxation, 2 runs (9 atoms): 14 s (192 k-points, 6 steps) and 24 s (432 k-points, 4 steps) on 16 vCPUs (Intel Xeon).", "r²SCAN single point with band energies (9 atoms, 240 k-points, bands at 171 k-points): 27 s on 16 vCPUs (Intel Xeon).", "r²SCAN single point with density of states (9 atoms, 80 k-points, 640-point k-mesh for the density of states): 34 s on 4 vCPUs (Intel Xeon).", "r²SCAN+SOC single point with density of states (9 atoms, 80 k-points, 640-point k-mesh for the density of states): 39 s on 16 vCPUs (Intel Xeon).", "Together these used 70 vCPU-minutes."]}}